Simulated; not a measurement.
{"series": "Ions by the loss of NEtMe from Ga(NEtMe)X, in the gas", "what_changes": "the ligand X", "about": "These values are gathered from the members' own records, and the series may have further members that aren't given here. A pair of members is compared in the methods that have both. The methods disagree on it if two put it in opposite orders, each by more than any stated margin, and it's otherwise too close to tell if one is within that margin. Signs are counted likewise. A percentage is null where the mean size is within the margin. Agreement between methods doesn't show that they're right.", "quantities": [{"quantity": "the threshold at 0 K of dissociative attachment, with the electron on what is lost, in eV", "methods_and_checks": ["A threshold is the least energy that an electron has to bring for the parts at rest, with no barrier or resonance calculated, and a negative one means that the step gives out energy. Single points in PySCF, in a triple-zeta basis with diffuse functions (quadruple zeta for CCSD(T)), on ωB97X-D3(BJ) structures, with a shared spin–orbit shift and, unless the value is vertical, zero-point energy. A member may never have been made. Each ion has the lowest form that any start reached. Other isomers weren't searched for, and may lie lower. Thresholds of attachment aren't checked against measurements."], "members": [{"member": "e⁻ + GaH(NEtMe) → GaH + NEtMe⁻ (X = H)", "ωB97M-V": 0.94, "PBE0-D3(BJ)": 1.11, "r²SCAN-D4": 1.18, "B2GP-PLYP-D3(BJ)": 1.14, "CCSD(T)": 1.04}, {"member": "e⁻ + GaCl(NEtMe) → GaCl + NEtMe⁻ (X = Cl)", "ωB97M-V": 0.16, "PBE0-D3(BJ)": 0.32, "r²SCAN-D4": 0.34, "B2GP-PLYP-D3(BJ)": 0.34, "CCSD(T)": 0.27}, {"member": "e⁻ + Ga(NEtMe)2 → Ga(NEtMe) + NEtMe⁻ (X = NEtMe, ethylmethylamido)", "ωB97M-V": 0.37, "PBE0-D3(BJ)": 0.48, "r²SCAN-D4": 0.51, "B2GP-PLYP-D3(BJ)": 0.49}], "agreement": {"margin": 0.05, "all methods": {"on_each_member's_sign": {"agree": 3, "disagree": 0}, "on_each_pair's_order": {"agree": 3, "disagree": 0}}, "PBE0-D3(BJ) against ωB97M-V": {"on_each_member's_sign": {"agree": 3, "disagree": 0}, "on_each_pair's_order": {"agree": 3, "disagree": 0}, "mean_difference": 0.147, "mean_absolute_difference_as_percent_of_the_mean_size": 29.9, "mean_absolute_difference_in_changes_between_members_as_percent_of_their_mean_size": 7.7}, "r²SCAN-D4 against ωB97M-V": {"on_each_member's_sign": {"agree": 3, "disagree": 0}, "on_each_pair's_order": {"agree": 3, "disagree": 0}, "mean_difference": 0.187, "mean_absolute_difference_as_percent_of_the_mean_size": 38.1, "mean_absolute_difference_in_changes_between_members_as_percent_of_their_mean_size": 12.8}, "B2GP-PLYP-D3(BJ) against ωB97M-V": {"on_each_member's_sign": {"agree": 3, "disagree": 0}, "on_each_pair's_order": {"agree": 3, "disagree": 0}, "mean_difference": 0.167, "mean_absolute_difference_as_percent_of_the_mean_size": 34.0, "mean_absolute_difference_in_changes_between_members_as_percent_of_their_mean_size": 10.3}, "CCSD(T) against ωB97M-V": {"on_each_member's_sign": {"agree": 2, "disagree": 0}, "on_each_pair's_order": {"agree": 1, "disagree": 0}, "mean_difference": 0.105, "mean_absolute_difference_as_percent_of_the_mean_size": 19.1, "mean_absolute_difference_in_changes_between_members_as_percent_of_their_mean_size": 1.3}}}, {"quantity": "the threshold at 0 K of dissociative ionisation, in eV", "methods_and_checks": ["A threshold is the least energy that an electron has to bring for the parts at rest, with no barrier or resonance calculated, and a negative one means that the step gives out energy. Single points in PySCF, in a triple-zeta basis with diffuse functions (quadruple zeta for CCSD(T)), on ωB97X-D3(BJ) structures, with a shared spin–orbit shift and, unless the value is vertical, zero-point energy. A member may never have been made. Each ion has the lowest form that any start reached. Other isomers weren't searched for, and may lie lower. The check that follows covers only the members that are marked as within it. On 16 measured thresholds of dissociative ionisation (of halomethanes, three hydrides and three carbonyls), ωB97M-V is off by a mean of 0.25 eV (2.1%), which passes the limit of 3% that was set beforehand, as do its trends."], "members": [{"member": "e⁻ + GaH(NEtMe) → GaH⁺ + NEtMe + 2 e⁻ (X = H)", "ωB97M-V": 9.96, "PBE0-D3(BJ)": 9.96, "r²SCAN-D4": 10.02, "B2GP-PLYP-D3(BJ)": 10.07, "CCSD(T)": 10.16}, {"member": "e⁻ + GaCl(NEtMe) → GaCl⁺ + NEtMe + 2 e⁻ (X = Cl)", "ωB97M-V": 10.65, "PBE0-D3(BJ)": 10.63, "r²SCAN-D4": 10.68, "B2GP-PLYP-D3(BJ)": 10.75, "CCSD(T)": 10.84}, {"member": "e⁻ + Ga(NEtMe)2 → Ga(NEtMe)⁺ + NEtMe + 2 e⁻ (X = NEtMe, ethylmethylamido)", "ωB97M-V": 8.22, "PBE0-D3(BJ)": 8.18, "r²SCAN-D4": 8.25, "B2GP-PLYP-D3(BJ)": 8.41}], "agreement": {"margin": 0.05, "all methods": {"on_each_member's_sign": {"agree": 3, "disagree": 0}, "on_each_pair's_order": {"agree": 3, "disagree": 0}}, "PBE0-D3(BJ) against ωB97M-V": {"on_each_member's_sign": {"agree": 3, "disagree": 0}, "on_each_pair's_order": {"agree": 3, "disagree": 0}, "mean_difference": -0.02, "mean_absolute_difference_as_percent_of_the_mean_size": 0.2, "mean_absolute_difference_in_changes_between_members_as_percent_of_their_mean_size": 1.6}, "r²SCAN-D4 against ωB97M-V": {"on_each_member's_sign": {"agree": 3, "disagree": 0}, "on_each_pair's_order": {"agree": 3, "disagree": 0}, "mean_difference": 0.04, "mean_absolute_difference_as_percent_of_the_mean_size": 0.4, "mean_absolute_difference_in_changes_between_members_as_percent_of_their_mean_size": 1.2}, "B2GP-PLYP-D3(BJ) against ωB97M-V": {"on_each_member's_sign": {"agree": 3, "disagree": 0}, "on_each_pair's_order": {"agree": 3, "disagree": 0}, "mean_difference": 0.133, "mean_absolute_difference_as_percent_of_the_mean_size": 1.4, "mean_absolute_difference_in_changes_between_members_as_percent_of_their_mean_size": 3.7}, "CCSD(T) against ωB97M-V": {"on_each_member's_sign": {"agree": 2, "disagree": 0}, "on_each_pair's_order": {"agree": 1, "disagree": 0}, "mean_difference": 0.195, "mean_absolute_difference_as_percent_of_the_mean_size": 1.9, "mean_absolute_difference_in_changes_between_members_as_percent_of_their_mean_size": 1.4}}}, {"quantity": "the threshold at 0 K of dissociative attachment, with the electron on what remains, in eV", "methods_and_checks": ["A threshold is the least energy that an electron has to bring for the parts at rest, with no barrier or resonance calculated, and a negative one means that the step gives out energy. Single points in PySCF, in a triple-zeta basis with diffuse functions (quadruple zeta for CCSD(T)), on ωB97X-D3(BJ) structures, with a shared spin–orbit shift and, unless the value is vertical, zero-point energy. A member may never have been made. Each ion has the lowest form that any start reached. Other isomers weren't searched for, and may lie lower. Thresholds of attachment aren't checked against measurements."], "members": [{"member": "e⁻ + GaH(NEtMe) → GaH⁻ + NEtMe (X = H)", "ωB97M-V": 1.46, "PBE0-D3(BJ)": 1.4, "r²SCAN-D4": 1.38, "B2GP-PLYP-D3(BJ)": 1.65, "CCSD(T)": 1.56}, {"member": "e⁻ + GaCl(NEtMe) → GaCl⁻ + NEtMe (X = Cl)", "ωB97M-V": 0.57, "PBE0-D3(BJ)": 0.54, "r²SCAN-D4": 0.52, "B2GP-PLYP-D3(BJ)": 0.74, "CCSD(T)": 0.71}], "agreement": {"margin": 0.05, "all methods": {"on_each_member's_sign": {"agree": 2, "disagree": 0}, "on_each_pair's_order": {"agree": 1, "disagree": 0}}, "PBE0-D3(BJ) against ωB97M-V": {"on_each_member's_sign": {"agree": 2, "disagree": 0}, "on_each_pair's_order": {"agree": 1, "disagree": 0}, "mean_difference": -0.045, "mean_absolute_difference_as_percent_of_the_mean_size": 4.4, "mean_absolute_difference_in_changes_between_members_as_percent_of_their_mean_size": 3.4}, "r²SCAN-D4 against ωB97M-V": {"on_each_member's_sign": {"agree": 2, "disagree": 0}, "on_each_pair's_order": {"agree": 1, "disagree": 0}, "mean_difference": -0.065, "mean_absolute_difference_as_percent_of_the_mean_size": 6.4, "mean_absolute_difference_in_changes_between_members_as_percent_of_their_mean_size": 3.4}, "B2GP-PLYP-D3(BJ) against ωB97M-V": {"on_each_member's_sign": {"agree": 2, "disagree": 0}, "on_each_pair's_order": {"agree": 1, "disagree": 0}, "mean_difference": 0.18, "mean_absolute_difference_as_percent_of_the_mean_size": 17.7, "mean_absolute_difference_in_changes_between_members_as_percent_of_their_mean_size": 2.2}, "CCSD(T) against ωB97M-V": {"on_each_member's_sign": {"agree": 2, "disagree": 0}, "on_each_pair's_order": {"agree": 1, "disagree": 0}, "mean_difference": 0.12, "mean_absolute_difference_as_percent_of_the_mean_size": 11.8, "mean_absolute_difference_in_changes_between_members_as_percent_of_their_mean_size": 4.5}}}]}